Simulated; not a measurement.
{"formula": "In6TeO12", "space_group": "R-3", "property": "Raman spectrum", "method": {"name": "harmonic modes at Γ, from force constants, Born charges and Raman tensors by perturbation theory in r²SCAN, with Placzek's formula for a powder's areas at 532 nm and 300 K, off resonance", "program": "The DFT code, with our own scripts for the modes, their symmetries and their areas", "known_error": "In our tests on 40 insulators, half of 110 measured Raman lines were met within 1.4%, and nine in ten within 7%; the line of largest area was the one that is measured strongest in 8 of 10 crystals (whose spectra we took from memory), and no efficiency was set against a measured one."}, "notes": ["Strongest means of largest area. Widths aren't calculated, and a narrow line may stand taller.", "Only a few kinds of bond are examined in naming a mode's motion, so it may also stretch others.", "The values leave out spin–orbit coupling.", "The remaining notes are on the crystal's structure and ground state.", "The gap of an oxide of Zn, Cd, In or tetravalent Sn in r²SCAN is often half the real one."], "caution": "Some of these results are doubtful; see the notes after them.", "values": {"lines_allowed_by_symmetry": 18, "strongest_line_cm-1": 725, "strongest_line_percent_of_area": 48, "strongest_line_efficiency_1e-9_per_cm_per_sr": 240, "total_efficiency_1e-9_per_cm_per_sr": 510, "lines": [{"frequency_cm-1": 95, "symmetry": "Eg", "area_percent_of_strongest": 6, "kinetic_energy_and_motion": "In 92%"}, {"frequency_cm-1": 116, "symmetry": "Ag", "area_percent_of_strongest": 7, "kinetic_energy_and_motion": "In 69%, O 31%"}, {"frequency_cm-1": 128, "symmetry": "Ag", "area_percent_of_strongest": 3, "kinetic_energy_and_motion": "In 94%"}, {"frequency_cm-1": 146, "symmetry": "Eg", "area_percent_of_strongest": 2, "kinetic_energy_and_motion": "In 93%"}, {"frequency_cm-1": 177, "symmetry": "Ag", "area_percent_of_strongest": "<1", "kinetic_energy_and_motion": "In 83%, O 17%"}, {"frequency_cm-1": 205, "symmetry": "Eg", "area_percent_of_strongest": 10, "kinetic_energy_and_motion": "O 61%, In 39%"}, {"frequency_cm-1": 222, "symmetry": "Ag", "area_percent_of_strongest": 3, "kinetic_energy_and_motion": "O 54%, In 46%"}, {"frequency_cm-1": 263, "symmetry": "Eg", "area_percent_of_strongest": 5, "kinetic_energy_and_motion": "In 61%, O 39%"}, {"frequency_cm-1": 332, "symmetry": "Eg", "area_percent_of_strongest": 17, "kinetic_energy_and_motion": "O 97%"}, {"frequency_cm-1": 337, "symmetry": "Ag", "area_percent_of_strongest": 26, "kinetic_energy_and_motion": "O 100%"}, {"frequency_cm-1": 414, "symmetry": "Eg", "area_percent_of_strongest": 5, "kinetic_energy_and_motion": "O 93%"}, {"frequency_cm-1": 457, "symmetry": "Eg", "area_percent_of_strongest": 1, "kinetic_energy_and_motion": "O 97%"}, {"frequency_cm-1": 461, "symmetry": "Ag", "area_percent_of_strongest": 3, "kinetic_energy_and_motion": "O 99%"}, {"frequency_cm-1": 497, "symmetry": "Ag", "area_percent_of_strongest": 5, "kinetic_energy_and_motion": "O 99%"}, {"frequency_cm-1": 589, "symmetry": "Eg", "area_percent_of_strongest": 4, "kinetic_energy_and_motion": "O 99%"}, {"frequency_cm-1": 623, "symmetry": "Ag", "area_percent_of_strongest": 2, "kinetic_energy_and_motion": "O 94%"}, {"frequency_cm-1": 676, "symmetry": "Eg", "area_percent_of_strongest": 7, "kinetic_energy_and_motion": "O 99%"}, {"frequency_cm-1": 725, "symmetry": "Ag", "area_percent_of_strongest": 100, "kinetic_energy_and_motion": "O 100%; stretches Te–O"}], "optical_modes_by_where_symmetry_allows_them": {"Raman": "9Ag + 9Eg", "infrared": "9Au + 9Eu"}, "mean_electronic_permittivity": 4.32}, "structure": {"cell": {"a": 9.479, "c": 9.016}, "sites": [["In", "18f", 0.0361, 0.2507, 0.6447], ["Te", "3a", 0, 0, 0], ["O", "18f", 0.0221, 0.2207, 0.3962], ["O", "18f", 0.0272, 0.1839, 0.8842]], "relaxed_in": "r²SCAN", "starting_structure": "a calculated one from the Materials Project"}, "ground_state": {"method": "r²SCAN", "program": "dft", "energy_above_hull_meV_per_atom": 4, "magnetic_order": "none"}, "notes_on_the_results": {"notes": ["In the vibration at 725 cm⁻¹, with the largest move of an atom taken as 0.1 Å, the first-order changes of length include +0.10 Å for Te–O (1.94 Å long) and −0.09 to +0.01 Å for In–O (2.08 to 2.30 Å long, and changing most at 2.24).", "For the three strongest lines, the sites with at least 15% of the kinetic energy are: O2 (98%) in the Ag line at 725 cm⁻¹; O1 (83%) and O2 (17%) in the Ag line at 337 cm⁻¹; O1 (79%) and O2 (19%) in the Eg line at 332 cm⁻¹. An element's sites are numbered in the structure's order.", "With a least direct gap of only 1.92 eV in r²SCAN, the Raman strengths are rough, and in our test a gap of 1.2 eV gave ZnO the wrong strongest line. They grow fast as a gap narrows, so any error in the gap shows in them, and a laser of 2.33 eV that is near the real gap, or above it, gives other strengths, by resonance.", "A separate calculation of its harmonic spectrum, by frozen waves, found no imaginary mode at its own wavevectors."]}, "run_times": {"this_property": ["r²SCAN DFPT Γ-point phonons, permittivity and Born charges with their ground state (19 atoms, 81 k-points, further k-points of its own for the field's response): 58 s on 16 vCPUs (AMD EPYC).", "r²SCAN DFPT Raman tensors and χ⁽²⁾ with their ground state (19 atoms, 4×4×4 k-mesh, 6×6×6 k-mesh for the density and further k-points of its own for the field's response): 3.7 min on 16 vCPUs (AMD EPYC).", "Together these used 75 vCPU-minutes."]}}